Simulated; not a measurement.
{"formula": "Ba3Ti2S7", "space_group": "Cmmm", "property": "relaxed structure and formation energy", "method": {"name": "r²SCAN+rVV10", "program": "dft"}, "notes": ["A learned potential took the relaxation's first steps, and DFT finished it. No distortion of lower symmetry was looked for, except any that an order of spins or orbitals brings, so the crystal may be unstable against one.", "The hull is built from a list of measured and predicted phases of these elements, in the same method. Most of those were relaxed by a learned potential and then loosely by DFT, which in a few left the potential's cell as it was.", "In our tests the cohesive energies of 22 transition metals missed by 0.4 eV per atom on average, and a compound carries its elements' errors in proportion.", "A label such as Ba1 counts that element's sites, in the structure's order.", "The formation energy is relative to bcc Ba, ω-Ti (lower in r²SCAN+rVV10 than its usual form) and orthorhombic S₈."], "caution": "Some of these results are doubtful; see the notes after them.", "structure": {"cell": {"a": 4.858, "b": 24.944, "c": 4.679}, "sites": [["Ba", "2a", 0, 0, 0], ["Ba", "4i", 0, 0.1822, 0], ["Ti", "4j", 0, 0.3991, 0.5], ["S", "2c", 0.5, 0, 0.5], ["S", "4i", 0, 0.4021, 0], ["S", "4j", 0, 0.0956, 0.5], ["S", "4j", 0, 0.3028, 0.5]], "relaxed_in": "r²SCAN+rVV10", "before_relaxation": {"source": "a calculated one from the Alexandria database", "space_group": "Cmmm", "cell": {"a": 4.867, "b": 25.673, "c": 4.725}, "sites": [["Ba", "2a", 0, 0, 0], ["Ba", "4i", 0, 0.1786, 0], ["Ti", "4j", 0, 0.4005, 0.5], ["S", "2c", 0.5, 0, 0.5], ["S", "4i", 0, 0.404, 0], ["S", "4j", 0, 0.094, 0.5], ["S", "4j", 0, 0.3064, 0.5]]}}, "values": {"formation_energy_eV_per_atom": -1.993, "energy_above_hull_meV_per_atom": 79, "cohesive_energy_eV_per_atom": 5.16, "band_gap_eV": 0.13, "gap_is_direct": false, "least_direct_gap_eV": 0.15, "density_g_per_cm3": 4.29, "volume_Å3_per_atom": 23.63, "magnetic_order": "none", "dimensions_of_bonding": 3, "is_polar": false, "nearest_neighbours_Å": {"Ti–S": 2.34, "Ba–S": 3.18}, "neighbours": {"Ba1": "12 S (4 at 3.34, 4 at 3.37 and 4 at 3.45 Å) [BaS₁₂ cuboctahedron]", "Ba2": "10 S (8 at 3.18 to 3.39 and 2 at 3.81 Å)", "Ti": "6 S at 2.34 to 2.52 Å [TiS₆ octahedron, angles 87 to 93°]", "S1, S2 and S3": "2 Ti at 2.34 to 2.52 Å (174 to 180° apart) and 4 Ba at 3.18 to 3.45 Å", "S4": "1 Ti at 2.40 Å and 6 Ba (4 at 3.39 and 2 at 3.81 Å)"}, "shortest_distances_of_other_pairs_Å": {"Ba–Ti": 3.94}, "lowest_mixture_of_other_formulas": [{"formula": "Ba2TiS4", "space_group": "Pnma", "share_of_atoms": 0.583, "formation_energy_eV_per_atom": -2.139, "structure_is_from": "the Materials Project"}, {"formula": "BaTiS3", "space_group": "Cc", "share_of_atoms": 0.417, "formation_energy_eV_per_atom": -1.979, "structure_is_from": "Alexandria"}], "energy_above_that_mixture_meV_per_atom": 79}, "notes_on_the_results": {"notes": ["With a gap as narrow as this crystal's, r²SCAN+rVV10 can put the wrong valley lowest, as it does in Ge.", "Through its 12 S, Ba1 shares faces with 6 Ba and 8 Ti, and corners with 12 Ba. Through its 10 S, Ba2 shares faces with 7 Ba and 4 Ti, edges with 4 Ba, and corners with 8 Ba and 2 Ti. Through its 6 S, Ti shares faces with 8 Ba, and corners with 2 Ba and 5 Ti (Ti–S–Ti 174 to 180°).", "The strongest bonds, judged by their lengths, form layers, but the longer bonds between those add up to enough for the network to count as three-dimensional. They wouldn't if all were about 0.1 Å longer, so calling it three-dimensional says little about how firmly the layers hold.", "Another structure of this formula, one built by analogy with a form of Ba₃Zr₂S₇, in space group I4/mmm, lies 54 meV per atom below the crystal. That structure has a formation energy of −2.047 eV per atom and 24.0 Å³ per atom, and is listed with 12 atoms in its primitive cell. On its own mesh of k-points, that structure's gap is 0.1 eV in r²SCAN+rVV10 (a full calculation, which looks between those k-points, may find it up to 1 eV narrower, or closed).", "No moments survive from a start with parallel spins.", "The band gap is indirect, from the zone-boundary point k = (0.5, 0.5, 0) to the zone-boundary point k = (0, 1, 0). The least direct gap lies at Γ. Here k is in the reciprocal axes of the conventional cell.", "In r²SCAN+rVV10, a gap as narrow as this crystal's is often half the real one, or less."], "on_the_method": {"known_error": "On compounds with a large volume per atom in our tests, it missed measured formation enthalpies by 0.06 eV per atom and volumes by 1.7% on average. Its competing phases and elements may have used any of our builds. Put on one zero, their energies agreed within 0.13 meV per atom in nine of ten, but about one magnetic run in fifty ended in another state."}}, "run_times": {"relaxation_and_ground_state": ["The learned potential PET-MAD, first guess at the structure, which DFT may not use (12 atoms): 13 s on 4 vCPUs (AMD EPYC).", "r²SCAN+rVV10 single point, 5 runs (12 atoms): from 11 s (40 k-points, light settings) to 27 s (160 k-points) on 4 vCPUs (Intel Xeon), summing to 98 s.", "r²SCAN+rVV10 relaxation (12 atoms, 60 k-points, 5 steps): 11 s on 16 vCPUs (Intel Xeon).", "r²SCAN+rVV10 single point with band energies (12 atoms, 80 k-points, bands at 97 k-points): 13 s on 16 vCPUs (Intel Xeon).", "r²SCAN+rVV10 single point with band energies (12 atoms, 80 k-points, bands at 27 k-points): 21 s on 4 vCPUs (Intel Xeon).", "Together these used 15 vCPU-minutes."]}}